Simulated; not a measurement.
{"formula": "RbNaIrBr6", "space_group": "P312", "property": "band gap", "method": {"name": "HSE06, without phonons or spin–orbit coupling", "program": "The DFT code (and the DFT code for the ground state's spin–orbit coupling)", "known_error": "In our one test on a magnet of a 4d or 5d metal HSE06's gap was about 2 eV wider than the measured one, and in 44 magnetic insulators of 3d metals it missed by 0.7 eV on average."}, "notes": ["Whether the gap is direct is judged in the zone of the magnetic cell, which is twice as large as the crystal's primitive cell and folds its bands.", "HSE06 with spin–orbit coupling isn't set up here for magnets.", "Spin–orbit coupling, which is left out, may change this gap.", "An atomic sphere holds only a third to three quarters of a 4d or 5d ion's spin.", "The remaining notes are on the crystal's structure and ground state.", "The ground state's two gaps alone don't show whether spin–orbit coupling has inverted the bands.", "The magnetic orders were compared without spin–orbit coupling, which is strong on Ir, and can change which is lowest.", "r²SCAN+rVV10 can choose the wrong magnetic order, or give one to a crystal that really has none."], "structure": {"cell": {"a": 7.113, "c": 7.061}, "sites": [["Rb", "1a", 0, 0, 0], ["Na", "1d", "1/3", "2/3", 0.5], ["Ir", "1f", "2/3", "1/3", 0.5], ["Br", "6l", 0.3868, 0.0447, 0.7031]], "relaxed_in": "r²SCAN+rVV10", "starting_structure": "a calculated one from the Alexandria database"}, "values": {"band_gap_eV": 1.15, "gap_type": "direct", "least_direct_gap_eV": 1.15, "band_gap_with_spin_orbit_eV": null, "sizes_of_the_largest_moments_within_atomic_spheres_μB": {"Ir": 0.63}}, "ground_state": {"method": "r²SCAN+rVV10", "program": "The DFT code, and the DFT code for spin–orbit coupling, in r²SCAN's locally collinear form", "energy_above_hull_meV_per_atom": 104, "band_gap_eV": 0.16, "band_gap_with_spin_orbit_eV": 0.43, "magnetic_order": "antiferromagnetic"}, "notes_on_the_results": {"notes": ["The remaining notes are on the crystal's structure and ground state.", "Spin–orbit coupling takes the ground state's largest spin moment from 0.55 to 0.09 μB.", "The two runs' gaps are 0.43 eV with the coupling and 0.17 eV without it. The gap with the coupling is given as it stands, so its difference from the ground state's own gap includes the change of PAW data.", "With spin–orbit coupling, Ir's spin density can point many ways within each atom, and r²SCAN has no unique form for that. The run with it takes the locally collinear form, which follows the spin's direction at each point. The gap and Ir's spin can depend strongly on that choice, and on the code. The projected form, which is the DFT code's default and takes only the spin along one axis, tends to give narrower gaps, and the multicollinear form wider ones. None is known to be the most accurate."]}, "run_times": {"this_property": ["HSE06 single point with band energies, 2 runs (18 atoms, 12 k-points, spin-polarised): 3.0 min (bands at 5 k-points) and 3.2 min (bands at 4 k-points) on 16 vCPUs (Intel Xeon)."]}}